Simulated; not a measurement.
{"formula": "Ba2CuAu3Bi4", "space_group": "P-4m2", "property": "Mössbauer parameters", "of": {"nucleus": "197Au"}, "method": {"name": "r²SCAN+rVV10", "program": "dft", "known_error": "Those of linear gold(I) were 11 to 38% too small, and those of square-planar gold(III) up to 1.9 mm/s off, most of all where the measured one is near zero."}, "notes": ["Spin–orbit coupling is left out, which can move the gradients at and beside Au and Bi. In our tests it moved some heavy elements' by next to nothing, and Bi's in Bi₂Se₃ by over half.", "The line was fitted to shifts from −1.47 to +2.45 mm/s, so one outside that range may be further off."], "caution": "Some of these results are doubtful; see the notes after them.", "values": {"sites": {"Au1": {"isomer_shift_mm_per_s": null, "quadrupole_splitting_mm_per_s": -0.45, "Vzz_1e21_V_per_m2": -4.28, "asymmetry": 0, "Vzz_axis": "along c"}, "Au2": {"isomer_shift_mm_per_s": null, "quadrupole_splitting_mm_per_s": -0.9, "Vzz_1e21_V_per_m2": -8.49, "asymmetry": 0.02, "Vzz_axis": "along c (towards a neighbouring Bi)"}}}, "structure": {"cell": {"a": 4.915, "c": 11.524}, "sites": [["Ba", "2g", 0, 0.5, 0.2365], ["Cu", "1a", 0, 0, 0], ["Au", "1b", 0.5, 0.5, 0], ["Au", "2g", 0, 0.5, 0.6384], ["Bi", "1c", 0.5, 0.5, 0.5], ["Bi", "1d", 0, 0, 0.5], ["Bi", "2g", 0, 0.5, 0.8789]], "relaxed_in": "r²SCAN+rVV10", "starting_structure": "a calculated one from the Alexandria database"}, "ground_state": {"method": "r²SCAN+rVV10", "program": "dft", "energy_above_hull_meV_per_atom": 54, "magnetic_order": "none"}, "notes_on_the_results": {"notes": ["The parameters are for atoms at rest. Velocities are for the γ ray of 77.3 keV. The splitting has the sign of eQVzz, for the ground level's tabulated quadrupole moment Q of +547 mb (Stone, IAEA, INDC(NDS)-0833, 2021). A site's number counts its element's sites in the structure's order.", "At Au1 the isomer shift comes out as +2.15 mm/s.", "At Au1, a coarser mesh of k-points changes the quadrupole splitting by 0.02 mm/s.", "At Au2 the isomer shift comes out as +2.62 mm/s.", "By Löwdin's projections in the DFT code, Au1's d orbitals hold 9.71 electrons, and dxy + dx²−y² − (dxz + dyz)/2 − dz² is +0.01, with z along the axis of Vzz; Au2's d orbitals hold 9.68 electrons, and dxy + dx²−y² − (dxz + dyz)/2 − dz² is +0.01, with z along the axis of Vzz. These counts move charge from anions to cations, so they compare only between sites with like neighbours, and to about 0.03 electron. A positive imbalance makes Vzz more positive, but uneven p orbitals, which aren't counted, often outweigh it.", "The isomer shift is against a source in Pt, from the density at the nucleus by a straight line that is fitted to the measured shifts of 12 sites. It misses those by nearly a fifth of their range, so the shift isn't given as a value."]}, "run_times": {"this_property": ["r²SCAN+rVV10 single point with electric field gradients (10 atoms, 1,440 k-points): 1.9 min on 4 vCPUs (Intel Xeon).", "r²SCAN+rVV10 single point with electric field gradients on a coarser k-mesh as a check (10 atoms, 648 k-points): 96 s on 4 vCPUs (Intel Xeon).", "r²SCAN+rVV10 single point (10 atoms, 294 k-points): 54 s on 4 vCPUs (AMD EPYC).", "Together these used 18 vCPU-minutes."]}}